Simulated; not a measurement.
{"formula": "BiSnBS4", "space_group": "P2_1", "property": "point defect", "of": {"defect": "Sn vacancy"}, "method": {"name": "r²SCAN+rVV10 supercell at one k-point, searched from several starting structures in PBEsol, corrected for its size, and set against HSE06's band edges", "program": "VASP 6.6.1, with our DFT code for the band edges and the permittivity, and pydefect 0.10.1 for the correction"}, "notes": ["Charges from +2 to −2 were calculated, in a supercell of 56 atoms whose images lie 11.2 Å apart. There, at one mean-value k-point, away from Γ, VASP relaxed 40 defect structures with PBEsol, and then, with r²SCAN+rVV10, the best at each charge that the defect held. A relaxation stops, often at its first step in the second functional, once it is predicted to gain under 4 meV more in the first or 8 meV in the second, and that gain is counted. One that runs out of steps may have up to 50 meV left. The size correction (after Kumagai and Oba) uses a static permittivity of 11 to 56 by axis.", "The remaining notes are on the crystal's structure and ground state.", "Without spin–orbit coupling, the gap in r²SCAN+rVV10 of a compound of Pb, Bi or Po can be far wider than the real one, as it is in PbTe and Bi₂Te₃.", "With spin–orbit coupling a gap in r²SCAN+rVV10 is usually too narrow, so it needn't be nearer the real one than the gap without."], "caution": "Some of these results are doubtful; see the notes after them.", "structure": {"cell": {"a": 5.979, "b": 6.267, "c": 9.124, "beta": 107.63}, "sites": [["Bi", "2a", 0.1919, 0, 0.355], ["Sn", "2a", 0.2301, 0.0724, 0.9426], ["B", "2a", 0.3468, 0.4963, 0.3032], ["S", "2a", 0.0651, 0.4929, 0.3398], ["S", "2a", 0.0967, 0.4801, 0.9218], ["S", "2a", 0.4931, 0.251, 0.2826], ["S", "2a", 0.5035, 0.7403, 0.2988]], "relaxed_in": "r²SCAN+rVV10", "starting_structure": "a guess, made by putting other elements into another crystal's structure, and relaxing or resizing it with learned potentials"}, "values": {"stable_charges": null, "transition_levels": null, "formation_energy_with_fermi_level_at_valence_band_top_eV": null, "formation_energy_with_fermi_level_in_mid_gap_eV": null}, "ground_state": {"method": "r²SCAN+rVV10", "program": "our DFT code", "energy_above_hull_meV_per_atom": 0, "magnetic_order": "none"}, "notes_on_the_results": {"notes": ["The band edges are HSE06's, by our DFT code, 2.1 eV apart. Aligned by the mean electrostatic potential, HSE06's valence-band top lies 0.22 eV below r²SCAN+rVV10's, and its conduction-band bottom 0.16 eV above r²SCAN+rVV10's, whose gap is 1.67 eV with the supercell's settings. These values leave out spin–orbit coupling, which narrows the ground state's gap by 0.18 eV. Unless it is said below, a deep level stays put while those edges move, so its depth changes by that edge's shift.", "The defect's levels aren't settled, since at a charge of +2 the whole cell rearranged. Started from the same rearrangement, the perfect supercell gains nothing that matters in PBEsol, so the rearrangement is the defect's own, and reaches too far for this cell.", "The study goes on without counting those runs of the defect, so none of the numbers below is settled. As the Fermi level rises through the gap, the defect's charge goes from +2 to 0, then −2. (+2/0) lies 0.13 eV above the valence-band top and 1.92 eV below the conduction-band bottom. It takes more than one electron at once (negative U), and there the charge +1 lies 0.52 eV higher. (0/−2) lies 0.59 eV above the valence-band top and 1.47 eV below the conduction-band bottom. It takes more than one electron at once, but there the charge −1 lies 0.02 eV higher with its hole self-trapped (and its self-interaction taken out), so near that a negative U isn't shown.", "At a charge of −2, its 4 nearest S (at first 2.67 to 3.22 Å away) move by up to 0.3 Å outwards. At a charge of 0, one S atom nearby moves 2.8 Å, into the empty site, and then has 1 B at 1.81 Å and 1 S at 2.08 Å, while one other S atom moves 1.9 Å. At a charge of +2, one S atom nearby moves 2.5 Å, into the empty site, and then has 1 B at 1.96 Å and 2 S at 2.04 to 2.11 Å, while one other S atom moves 2.2 Å.", "Formation energy, not settled: 0.92 eV with the Fermi level in mid-gap (1.54 eV at the valence-band top and −1.13 eV at the conduction-band bottom), under the conditions of growth that favour the defect most, with a chemical potential, counted from the element at 0 K, of −0.53 eV for Sn, in equilibrium with solid Bi₂S₃ from the Materials Project, solid SnB₄S₇ from Alexandria and solid Sn₂S₃ from the Materials Project. Under the conditions that favour it least, it costs 0.06 eV more. Where the energy is below zero, the defect would form until it had moved the Fermi level.", "At a charge of −1 the defect can capture an electron from the conduction-band bottom, which frees 1.49 eV. Its luminescence isn't settled, since its levels aren't, so these numbers are only for information. The atoms then move, by 7.5 amu^½ Å in mass-weighted distance, and give 0.57 eV to phonons, so the emission peaks at 0.92 eV. Of that relaxation, 0.13 eV is the correction for the cell's size, mostly for the ions' polarisation beyond it. The motion and its forces are only those within the cell. By the forces that set off that motion, the phonons' mean energy is 28 meV, and so the Huang–Rhys factor is 20. That makes the band 0.30 eV wide at half its height in the cold, and 0.42 eV at 300 K. The two states' parabolas cross 0.37 eV up, which is the classical barrier to capture without light. Any error in HSE06's gap passes into these energies. This capture is at the level (−1/−2), 0.57 eV above the valence-band top and 1.49 eV below the conduction-band bottom. That isn't among the levels above, since the state at a charge of −1 misses being stable by 0.02 eV where it comes nearest. In that state the hole traps itself. 38% of its orbital is on one Sn, with 36% in all on four S nearby. The Sn's 3 bonds to S, of 2.55 to 2.72 Å, shorten by between 0.07 and 0.16 Å. The Sn moves 0.34 Å relative to those neighbours.", "At a charge of +2 and 0 at least one starting structure didn't settle, or rearranged the whole cell, and is left out. At a charge of 0 or above, the vacancy's holes can bond the anions around it in many ways. So further starting structures brought those anions together, or moved one towards the empty site. The most promising new structures, if any, were also relaxed in r²SCAN+rVV10, and count where it finds them clearly lower. A still lower one isn't ruled out. That near the valence-band top, and at so high a charge, (+2/0) may not lie in the gap at all, given the error of the correction for the cell's size.", "These further numbers aren't settled. Another state at a charge of +2 isn't counted, since the whole cell rearranged. If it is counted, then by r²SCAN+rVV10's own states, at +2, +1, 0, −1 and −2, without the trapped one, (+2/0) lies 0.38 eV above the valence-band top.", "At a charge of +2 it has in effect become S on Sn's site beside a vacancy of S. No barrier to that change was calculated, so a plain vacancy may persist, with other levels. Only the nearest neighbours are listed, so longer bonds may be left out."], "on_the_method": {"known_error": "This sort of defect wasn't checked systematically, but donors' levels deeper than 0.1 eV were 0.4 eV from measured ones on average, and anion vacancies' 0.6 eV; formation energies were 0.5 eV off for Schottky and Frenkel pairs, nearly all in halides, and a like calculation of neutral oxygen vacancies was 0.8 eV off."}}, "run_times": {"this_property": ["Our DFT code, r²SCAN single point, 2 runs (14 atoms): 10 s (30 k-points) and 26 s (120 k-points) on 4 vCPUs (AMD EPYC).", "Our DFT code, r²SCAN single point with band energies (14 atoms, 30 k-points, bands at 100 k-points): 16 s on 16 vCPUs (AMD EPYC).", "Our DFT code, r²SCAN single point with band energies, 2 runs (14 atoms, 30 k-points): 22 s (bands at 35 k-points) and 26 s (bands at 40 k-points) on 4 vCPUs (AMD EPYC).", "Our DFT code, HSE06 single point with band energies (14 atoms, 30 k-points, bands at 5 k-points): 88 s on 16 vCPUs (AMD EPYC).", "Our DFT code, r²SCAN single point with band energies (14 atoms, 60 k-points, bands at 4 k-points): 20 s on 4 vCPUs (AMD EPYC).", "Our DFT code, r²SCAN DFPT Γ-point phonons, permittivity and Born charges with their ground state (14 atoms, 60 k-points, further k-points of its own for the field's response): 61 s on 16 vCPUs (AMD EPYC).", "Our DFT code, r²SCAN DFPT Γ-point phonons with their ground state (14 atoms, 200 k-points): 87 s on 16 vCPUs (AMD EPYC).", "pydefect, finite-size charge corrections, 36 runs: 2 to 7 s each on 4 vCPUs, summing to 89 s.", "Its runs, timed or not, include those on the perfect crystal, and any on an element, but not those behind its hull of competing phases."]}}